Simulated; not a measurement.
{"formula": "CaSn(BO3)2", "space_group": "R-3", "property": "Mössbauer parameters", "of": {"nucleus": "119Sn"}, "method": {"name": "r²SCAN", "program": "dft", "known_error": "In our tests its isomer shifts missed 27 measured ones by 0.12 mm/s on average, and its splittings were typically a quarter off, and too large for tin(II)."}, "notes": ["The parameters are for atoms at rest. The splitting has the sign of eQVzz, for the excited nucleus's tabulated quadrupole moment Q of −132 mb (Stone, IAEA, INDC(NDS)-0833, 2021).", "The isomer shift is against CaSnO₃ or SnO₂, from the density at the nucleus by a straight line that is fitted to measured shifts. How well it ranks similar crystals hasn't been tested.", "Spin–orbit coupling is left out, which can move the gradients at and beside Sn. In our tests it moved some heavy elements' by next to nothing, and Bi's in Bi₂Se₃ by over half.", "The remaining notes are on the crystal's structure and ground state.", "The gap in r²SCAN is typically 20 to 30% too narrow, by our tests."], "structure": {"cell": {"a": 4.867, "c": 16.107}, "sites": [["Ca", "3a", 0, 0, 0], ["Sn", "3b", 0, 0, 0.5], ["B", "6c", 0, 0, 0.2395], ["O", "18f", 0.0291, 0.733, 0.2419]], "relaxed_in": "r²SCAN", "starting_structure": "a measured one from the Crystallography Open Database"}, "values": {"sites": {"Sn": {"isomer_shift_mm_per_s": -0.02, "quadrupole_splitting_mm_per_s": 0.07, "Vzz_1e21_V_per_m2": -0.8, "asymmetry": 0, "Vzz_axis": "along c"}}}, "ground_state": {"method": "r²SCAN", "program": "dft", "energy_above_hull_meV_per_atom": 0, "magnetic_order": "none"}, "notes_on_the_results": {"notes": ["By Löwdin's projections, Sn's valence shell holds 0.78 s and 1.38 p electrons, of which the p orbital along the axis of Vzz holds 0.48 electrons, and the two across it 0.45 each on average. These counts move charge from anions to cations, so they compare only between sites with like neighbours, and to about 0.03 electron. So small an imbalance says little about the gradient. In a few test crystals an s electron was worth about +3.6 mm/s of shift, and a p electron −0.4."]}, "run_times": {"this_property": ["r²SCAN single point with electric field gradients (10 atoms, 432 k-points): 4 s on 4 vCPUs (AMD EPYC).", "r²SCAN single point (10 atoms, 432 k-points): 5 s on 4 vCPUs (AMD EPYC).", "Together these used 36 vCPU-seconds."]}}